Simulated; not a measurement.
{"property": "adsorption energy", "adsorbate": "MoF6", "adsorbate_name": "molybdenum hexafluoride", "adsorbate_formula": "F6Mo", "surface": "bare amorphous InGaZnO₄", "series": ["Adsorption of compounds of Mo on bare amorphous InGaZnO₄, changing the ligands", "Adsorption of the compounds MF6 on bare amorphous InGaZnO₄, changing the central atom M"], "definition": "The energy of the slab with one adsorbate, less those of the relaxed clean slab and the free adsorbate, so that a negative one means binding. It has no zero-point, thermal or spin–orbit term.", "method": "Plane-wave PAW DFT, with a dipole correction and Gaussian smearing of 0.01 eV, extrapolated to none. r²SCAN+rVV10 relaxed the slabs at a cutoff of 570 eV with the Γ point. rev-vdW-DF2, RPBE-D3, HSE06-D3 and ωB97M-V are self-consistent single points on those structures, at 510 eV (570 for ωB97M-V). D3 is the dftd3 library's, with zero damping for RPBE and Becke–Johnson damping for HSE06. The free adsorbate is in a box, at Γ. The DFT code's cutoffs are the middle of a smooth edge, and its single points have its search for lower electronic states. The slab's runs have no spin, and that with the adsorbate was tested for a magnetic state.", "slab": "The slab was cut from a glass that the learned potential PET-MAD-S 1.6 quenched from the melt, and that r²SCAN+rVV10 relaxed to zero stress. Its lower part is held, and carries three split water molecules. That potential placed the water, and annealed the slab, and r²SCAN+rVV10 then chose among several forms. Its cell has 51 O, 12 Zn, 12 In, 12 Ga and 6 H, and one adsorbate on one side, which is 0.86 per nm².", "search": "The learned potential PET-MAD with D3 and another learned potential proposed poses from 240 starts and 48 further moves. DFT took a few steps in 10 trials, and went on to relax 4. The search was for the whole molecule, and didn't look for its reactions, whose products may lie much lower. Starts were put in contact, so a barrier may lie between the gas and a structure here.", "known_errors": "Against 25 measured energies of small molecules on bare MgO, TiO₂ and ZnO, r²SCAN+rVV10 passed our check. It missed them by 0.12 eV on average (20% of their mean), always binding too strongly, and changes between like cases by 0.08 eV (23%). The other methods' errors in the energies were 9% in rev-vdW-DF2, 17% in RPBE-D3, 24% in HSE06-D3 and 19% in ωB97M-V. None of those adsorbates had F or Mo, so this case counts as unchecked. In 76 adsorptions of molecules on silicon and, less often, its oxide and nitride, mostly weak ones, the mean differences from our values corrected to CCSD(T) were 8% (0.05 eV) for r²SCAN+rVV10, 10% for rev-vdW-DF2, 12% for ωB97M-V, 15% for RPBE-D3 and 17% for HSE06-D3. In 70 random cases, two searches that were at least as thorough as this one differed by over 0.05 eV in five (by up to 1.2 eV, or about 50%), and in a sixth only one of them found a minimum with the molecule whole. So a lower structure is missed in a few per cent or more. In 25 cases, 1.3 to 2 times the area moved the energy by 0.02 eV on average (1%), and 0.19 at most. In 27 cases on nine crystalline faces, a slab half as thick again moved it by 0.01 eV on average (1%) and 0.08 at most, but on rutile TiO₂(110) the thickness moved it by up to 0.3 eV (12%). ", "notes": ["This is one patch of 1.2 nm² of one glass, whose sites differ from each other and from other patches'."], "doubts": ["Some of these results are doubtful; see the notes after them."], "adsorption_energy_eV": {"r²SCAN+rVV10": -2.74, "rev-vdW-DF2": -2.04, "RPBE-D3": -1.77, "HSE06-D3": -2.57, "ωB97M-V": -2.76}, "agreement": "The 5 functionals agree on the sign. They span 0.99 eV, or 36% of r²SCAN+rVV10's value.", "in_r²SCAN+rVV10": {"geometry": {"about": "A bond here is a distance within 0.4 Å of the sum of two covalent radii, or 0.3 Å with H.", "binding": "Its Mo is bonded to 1 O of the surface; 1 of its F is bonded to 1 Ga of the surface; 1 of its F is bonded to 1 Zn of the surface. Within the slab 1 Ga–O bond opened.", "bonds_to_the_surface": {"adsorbate Mo (which had bonds to 6 F) to surface O (which had bonds to 2 Ga)": {"ang": [1.77], "bond_index_ICOBI": [1.36]}, "adsorbate F (which had bonds to 1 Mo) to surface Ga (which had bonds to 4 O)": {"ang": [1.83], "bond_index_ICOBI": [0.5]}, "adsorbate F (which had bonds to 1 Mo) to surface Zn (which had bonds to 3 O)": {"ang": [2.18], "bond_index_ICOBI": [0.09]}}, "height_of_its_lowest_F_over_the_outermost_O_ang": -0.52, "its_most_changed_bonds_free_and_adsorbed_ang": {"Mo–F": [[1.829, 2.285], [1.829, 2.059], [1.829, 1.974], [1.829, 1.841]]}, "largest_move_in_the_slab_but_for_H_ang": {"O": 1.62}, "shortest_distance_to_its_periodic_images_ang": 6.88}, "parts_of_the_energy_eV": {"straining_the_slab": 3.95, "straining_the_adsorbate": 4.92, "joining_the_two_in_those_shapes": -11.61}, "rVV10's_term_within_the_whole_eV": -0.33, "bader_charges_e": {"net_on_the_adsorbate's_atoms": -0.58, "at_its_closest_bonds_before_and_after": {"adsorbate Mo (which had bonds to 6 F)": [3.25, 3.11], "surface O (which had bonds to 2 Ga)": [-1.22, -0.96], "surface Ga (which had bonds to 4 O)": [1.92, 2.04], "adsorbate F (which had bonds to 1 Mo)": [-0.54, -0.72]}}, "dipole_of_the_free_adsorbate_debye": 0.0, "shift_of_the_vacuum_level_on_adsorption_eV": 0.39, "other_relaxed_structures": [{"binding": "Its Mo is bonded to 1 O of the surface; 1 of its F is bonded to 1 Ga of the surface; 1 of its F is bonded to 1 Zn of the surface. Within the slab 1 Ga–O bond opened.", "closest_bonds": ["adsorbate Mo (which had bonds to 6 F) to surface O (which had bonds to 2 Ga), 1.77 Å", "adsorbate F (which had bonds to 1 Mo) to surface Ga (which had bonds to 4 O), 1.81 Å"], "energy_from_the_same_zero_eV": -2.69}, {"binding": "Its Mo is bonded to 1 O of the surface; 1 of its F is bonded to 1 Zn of the surface; 1 of its F is bonded to 2 Zn of the surface. Within the slab 2 Zn–O bonds opened.", "closest_bonds": ["adsorbate Mo (which had bonds to 6 F) to surface O (which had bonds to 3 Zn), 1.71 Å", "adsorbate F (which had bonds to 1 Mo) to surface Zn (which had bonds to 3 O), 1.99 Å"], "energy_from_the_same_zero_eV": -2.0}, {"binding": "It is split into F5Mo (bonded to the surface's Ga and O) and F (bonded to the surface's Ga and Zn). Within the adsorbate 1 Mo–F bond opened. Within the slab 1 Ga–O and 1 Zn–O bonds opened.", "energy_from_the_same_zero_eV": -2.57}], "structure": {"about": "In Å, from the slab's nearest atom, with z along the outward normal.", "cell_ang": [[10.829, 0.0, 0.0], [0.318, 10.751, 0.0], [0.0, 0.0, 32.0]], "adsorbate": ["Mo 1.22 0.03 1.28", "F 2.49 -0.28 -0.31", "F 0.32 -1.02 2.47", "F 2.81 -0.42 2.09", "F 1.36 -2.16 0.62", "F 0.55 1.31 2.39", "F 2.01 1.72 0.65"], "nearest_atoms_of_the_slab": ["O 0.00 0.00 0.00", "Ga 2.17 -2.52 -0.98", "Zn 2.82 1.62 -1.37", "O 1.35 -1.58 -2.27", "O 4.13 0.34 -2.32", "Ga 0.31 -0.11 -1.86", "O 4.00 -2.50 -0.80", "O 1.10 1.44 -2.27", "Zn 5.10 -1.17 -1.36", "O 2.34 -4.36 -1.31", "O 3.21 3.44 -1.75"]}}, "orbital_levels_from_the_vacuum_eV": {"about": "A thin slab's edges differ from a thick crystal's, and may be those of either face. An empty level within 1.2 eV of the vacuum is left out.", "r²SCAN+rVV10": {"clean_slab_over_the_whole_zone": {"highest_filled": -7.22, "lowest_empty": -5.28}, "free_adsorbate": {"highest_filled": -11.13, "lowest_empty": -6.26}, "with_the_adsorbate_on_the_mesh": {"highest_filled": -7.53, "lowest_empty": -5.94, "shares_of_those_on_the_adsorbate": [0.0, 0.83]}}, "HSE06": {"clean_slab_over_the_whole_zone": {"highest_filled": -8.01, "lowest_empty": -4.99}, "free_adsorbate": {"highest_filled": -12.32, "lowest_empty": -6.09}, "with_the_adsorbate_on_the_mesh": {"highest_filled": -8.34, "lowest_empty": -5.73, "shares_of_those_on_the_adsorbate": [0.0, 0.83]}}}, "notes_on_the_results": {"doubts": ["It counts as whole, but has 1 Mo–F bond stretched by over 18%, and so has gone part of the way to a reaction."]}, "runs_below": "They are those on the slab with its adsorbate, and any that ran out of memory. The references' had like inputs, and are left out with their warnings. The first steps were stopped after six on purpose, which the DFT code can call a failure.", "run_times": ["relaxations with a learned potential, and not DFT (100 atoms): 35 s on one shared H100.", "search for poses with the learned potential PET-MAD-S 1.6.0 and D3 (100 atoms): 871 s on 16 vCPUs (Intel Xeon).", "r²SCAN+rVV10 first steps from several poses in the DFT code, 3 runs (100 atoms): 172 to 415 s each on 8 vCPUs (AMD EPYC, Intel Xeon).", "r²SCAN+rVV10 relaxation, 3 runs (100 atoms): 55 to 125 s each on 8 vCPUs (AMD EPYC).", "r²SCAN+rVV10 single point, 4 runs (100 atoms): 155 to 740 s each on 8 vCPUs (AMD EPYC, Intel Xeon).", "rev-vdW-DF2 and RPBE single points (100 atoms): 56 s on 8 vCPUs (Intel Xeon).", "HSE06 single point (100 atoms): 1,127 s on 8 vCPUs (Intel Xeon).", "run in the DFT code that needed more memory: 467 s on 8 vCPUs (AMD EPYC).", "ωB97M-V single point (100 atoms): 604 s on 16 vCPUs (Intel Xeon)."]}